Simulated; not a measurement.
{"formula": "BaPdO3", "space_group": "P6_3mc", "property": "large polarons", "method": {"name": "r²SCAN, by Fröhlich's model and Feynman's solution of it, from the band masses, the Born charges and the vibrations at Γ", "program": "dft", "known_error": "In our tests on six simple semiconductors and halides, the electrons' coupling lay within 20% of the value that follows from measurements in five (listed by Devreese, arXiv:cond-mat/0004497) and was half of it in CuCl (whose measured phonon we took from memory), and holes, edges of d or f bands and compounds of Pb, Bi or Po weren't tested."}, "notes": ["Masses are in electron masses, at the polar phonons' energy from each band edge, and α is the Fröhlich coupling. The model leaves out short-range forces, which can trap a carrier whatever its α.", "Here k is in the reciprocal vectors of the cell that is given.", "The remaining notes are on the crystal's structure and ground state.", "In our tests on compounds of Rh, Ir, Pd, Pt or Au with oxygen or a halogen, the gap in r²SCAN was typically 30 to 50% narrower than HSE06's, which may itself be too wide."], "caution": "The crystal's structure or ground state is in some doubt; see the notes after the results.", "values": {"electron_frohlich_coupling": 3.58, "electron_polaron_binding_meV": 129, "electron_polaron_mass_m_e": 4.0, "hole_frohlich_coupling": 6.08, "hole_polaron_binding_meV": null, "hole_polaron_mass_m_e": null, "mean_longitudinal_polar_phonon_meV": 35}, "structure": {"cell": {"a": 5.72, "c": 5.326}, "sites": [["Ba", "2b", "1/3", "2/3", 0], ["Pd", "2a", 0, 0, 0.1528], ["O", "6c", 0.1525, 0.8475, 0.401]], "relaxed_in": "r²SCAN", "starting_structure": "a calculated one from the Open Quantum Materials Database"}, "ground_state": {"method": "r²SCAN", "program": "dft", "energy_above_hull_meV_per_atom": 16, "magnetic_order": "none"}, "notes_on_the_results": {"notes": ["ε∞ is 5.30 and ε₀ is 15.0, and 1/ε∞ − 1/ε₀, as a mean over directions, is 0.126. The longitudinal polar modes that screen most lie between 17 and 77 meV. One mean stands for them only roughly.", "Electrons, at a point near k = (0.5, 0, 0.38): the conductivity mass is 1.7, and α uses ⟨√m⟩² = 1.7. Summed over the polar modes, α is 3.58, and with a mean phonon of 34 meV the length √(ħ/2mω) is 8.1 Å. The polaron is bound by 129 meV, and its mass is 4.0. By direction and band, the masses run from about 0.83 to 3.2 or more, so one mass stands for them only roughly. Another valley at M, 0.15 eV further from the gap, is left out.", "Holes, at a point near k = (0.29, 0, 0): the conductivity mass is 3.7, and α uses ⟨√m⟩² = 4.7. Summed over the polar modes, α is 6.08, and with a mean phonon of 34 meV the length √(ħ/2mω) is 4.9 Å. The polaron is bound by 233 meV, and its mass is 43. With the band's anisotropy, the coupling adds to the polaron's mass, to first order, as α = 7.66 would in a round band. By direction and band, the masses run from about 1.8 to 28 or more, so one mass stands for them only roughly. The polaron's binding and mass count as no value, since so strongly coupled a carrier may well trap itself and hop, which a large polaron's model doesn't describe.", "Each band within 0.12 eV of an edge is calculated out to 0.4 Å⁻¹ from it, and interpolated smoothly between the calculated directions. The conductivity mass is from the carriers' mean squared speed in those bands, by Boltzmann's weights. Their kT is set to two fifths of the phonons' energy, so that a parabolic band's current would be carried at that energy.", "For the coupling and the range of masses, a band is taken as a parabola in each direction, which understates α and the polaron's mass where it flattens further out. Where it doesn't reach the phonons' energy, the parabola is fitted where it comes nearest to that, and is rough. In the coupling, a split-off band counts by its Boltzmann factor at 300 K, or is left out if it's over 0.04 eV away and flat in some direction. A polaron's mass is the conductivity mass times the factor that Feynman's whole solution gives for the ellipsoid that best fits its band.", "The remaining notes are on the crystal's structure and ground state.", "The crystal lies 16 meV per atom above another structure of this formula, one built by analogy with a form of BaMnO₃, in space group P6_3cm."]}, "run_times": {"this_property": ["r²SCAN DFPT Γ-point phonons, permittivity and Born charges with their ground state (10 atoms, 5×5×5 k-mesh, further k-points of its own for the field's response): 28 s on 16 vCPUs (Intel Xeon).", "r²SCAN single point with band energies, 5 runs (10 atoms, 80 k-points): from 10 s (bands at 1 k-point) to 34 s (bands at 105 k-points) on 4 vCPUs (Intel Xeon), summing to 1.7 min.", "Together these used 14 vCPU-minutes."]}}